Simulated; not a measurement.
{"formula": "Ba2Zn3Ga", "space_group": "Fmmm", "property": "orbital make-up of the electronic states", "method": {"name": "r²SCAN, with Löwdin's projections of the states", "program": "our DFT code", "known_error": "In our tests on 61 crystals, our DFT code and VASP agreed within 0.05 eV on a centre and 1 point on a share nine times in ten, but another choice of orbitals often changes a share by 10 to 60% of itself, and typically moves a centre by 0.1 eV, or by 0.3 for an early metal's d and 0.7 for a metal's p."}, "notes": ["Our DFT code projects the states on free atoms' orbitals, made orthogonal by Löwdin's method, and our own script averages over energy, so counts and shares are approximate.", "A shell's centre is the mean energy of the middle 80% of its filled states, over all its element's atoms, and its marks are the means around their 10% and 90% points. Its count includes its share of the bonds, so a formally empty shell has one too.", "In our tests against measurement (in arXiv:1505.05245 and arXiv:2007.11150), r²SCAN put the d states of Zn and Cd 1.6 to 3.2 eV too high.", "Energies are from the Fermi level, and states are counted down to −17 eV. A shell may have gaps between its marks, so its centre is a mean and needn't be a level. Weight in a distant band can pull a mark far out, and the centre too.", "Densities of states are of both spins, and are converged to about 5%, except beside narrow peaks and in dips. Those at the Fermi level are averaged over about 0.1 eV, so beside a steep edge they take in its tail.", "The rest of the states lies in shells that aren't named, such as most elements' outer s, or in no orbital, as between the atoms. Most metals' empty p shells aren't projected on, so their neighbours' counts and shares take in part of that weight.", "The empty d shell of Ba is projected on for the shares, and not for the counts.", "The d shell of Ba is wide enough to take in part of the neighbours' states, so its weight at the Fermi level can be too high.", "These states are calculated without spin–orbit coupling, which would split Ba 5p."], "caution": "The crystal's structure or ground state is in some doubt; see the notes after the results.", "structure": {"cell": {"a": 9.094, "b": 9.585, "c": 15.781}, "sites": [["Ba", "8f", 0.25, 0.25, 0.25], ["Ba", "8h", 0, 0.2335, 0], ["Zn", "8i", 0, 0, 0.1713], ["Zn", "16n", 0.2406, 0, 0.4161], ["Ga", "8i", 0, 0, 0.3358]], "relaxed_in": "r²SCAN", "starting_structure": "a calculated one from the Alexandria database"}, "values": {"filled_shells": {"Ba 5p": {"electrons_per_atom": 6.0, "centre_eV": -13.89, "lower_mark_eV": -14.1, "upper_mark_eV": -13.7}, "Zn 3d": {"electrons_per_atom": 10.0, "centre_eV": -7.35, "lower_mark_eV": -7.6, "upper_mark_eV": -7.1}, "Ga 4s": {"electrons_per_atom": 1.7, "centre_eV": -5.78, "lower_mark_eV": -7.7, "upper_mark_eV": -2.3}, "Ga 4p": {"electrons_per_atom": 3.5, "centre_eV": -1.45, "lower_mark_eV": -5.2, "upper_mark_eV": -0.2}}, "states_at_the_fermi_level_per_eV_per_atom": 0.92, "mean_states_per_eV_per_atom_in_ranges_from_the_fermi_level": {"−1.5 to 0 eV": 0.58, "−0.3 to 0 eV": 0.76, "0 to 0.3 eV": 0.68, "0 to 1.5 eV": 0.68}, "shares_at_the_fermi_level_percent": {"Ba 5d": 44, "Ga 4p": 25, "Ga 4s": 1, "Zn 3d": 1, "the rest": 29}, "states_at_the_fermi_level_per_eV_per_atom_of_its_element": {"Ba 5d": 1.23, "Zn 3d": 0.011, "Ga 4s": 0.037, "Ga 4p": 1.4}}, "ground_state": {"method": "r²SCAN", "program": "our DFT code", "energy_above_hull_meV_per_atom": 47, "magnetic_order": "none"}, "notes_on_the_results": {"notes": ["Within 1.5 eV of the Fermi level the density of states, per eV and atom and averaged over about 0.1 eV, is highest (1.38) at +0.50 eV. It stays above half of that from +0.28 to +0.72 eV. Within 1.5 eV of the Fermi level it is lowest (0.24) at the lower end of that range.", "The remaining notes are on the crystal's structure and ground state.", "Another structure of this formula, one built by analogy with a form of Ca₂Zn₃Ga, in space group Cm, lies 17 meV per atom below the crystal."]}, "run_times": {"this_property": ["Our DFT code, r²SCAN single point with density of states, 2 runs (12 atoms, 6×6×6 k-mesh, 11×11×11 k-mesh for the density of states): 41 to 46 s each on 16 vCPUs (AMD EPYC).", "Of these, the runs added for the analysis of the shells (methods run: r²SCAN) used 11 vCPU-minutes.", "Of these, the runs added for the analysis of the Fermi level (methods run: r²SCAN) used 12 vCPU-minutes.", "A calculation may also rest on runs that weren't added for it."]}}